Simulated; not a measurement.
{"series": "On surfaces of Al₂O₃ that end in a halide, a metal atom takes 2 OCH₃ in exchange for the surface's halide", "what_changes": "the face or the site", "about": "These values are gathered from the members' own records, and the series may have further members that aren't given here. A pair of members is compared in the methods that have both. The methods disagree on it if two put it in opposite orders, each by more than any stated margin, and it's otherwise too close to tell if one is within that margin. Signs are counted likewise. A percentage is null where the mean size is within the margin. Agreement between methods doesn't show that they're right.", "quantities": [{"quantity": "the energy to take up the last ligand from its acid, in eV", "methods_and_checks": ["A model of a step in thermal atomic layer etching. Materials and reagents are varied systematically, so this pair needn't be a known or workable etch. Each value is the energy of its equation's right side less the left, so a large positive one is a very unfavourable step. What isn't in square brackets is a gas. Each gas is the one written molecule, though some would condense or form dimers, as those of Al and Ga do strongly. Plane-wave PAW DFT, with no zero-point terms. Learned potentials proposed the structures, r²SCAN+rVV10 converged them, and any other method is a single point on those. RPBE has no dispersion term, so can put a state that dispersion binds, as it does a large adsorbed molecule, far too high. This sort missed our check against the temperatures at which chlorosilanes and TiCl₄ begin to etch fluoride powders, which tests only an order. Over 17 cases, the energy of an atom's whole removal from one flat face in r²SCAN+rVV10 put 28 of 38 like pairs (74%) in the measured order, where the mark was 75% and chance gives 50%. Those cases rest on seven slabs, and no other ligand or sort of surface was tested. With two or more ligands on the atom, one search alone can miss a far lower form. "], "members": [{"member": "amorphous Al₂O₃ with 7.2 F per nm²", "note": "[Al with 1 OCH₃] + CH₃OH → [Al with 2 OCH₃] + HF. With 2 OCH₃, the Al atom has moved 2.9 Å from its site. The whole face can rebuild to a lower form. Its own record lists a doubt.", "r²SCAN+rVV10": 0.4, "HSE06-D3(BJ)": 0.42, "rev-vdW-DF2": 0.15, "RPBE": -0.06, "ωB97M-V": 0.23}, {"member": "fluorinated α-Al₂O₃(0001), with 10.2 F per nm²", "note": "[Al with 1 OCH₃] + CH₃OH → [Al with 2 OCH₃] + HF. It starts from a rebuilt surface, 0.97 eV below the prepared one in r²SCAN+rVV10, in which the Al atom has moved 5.5 Å and has 3 F and 3 O as neighbours. Its own record lists a doubt.", "r²SCAN+rVV10": -0.13, "HSE06-D3(BJ)": -0.21, "rev-vdW-DF2": -0.15, "RPBE": 0.17, "ωB97M-V": -0.19}, {"member": "fluorinated α-Al₂O₃(0001), with 15.3 F per nm²", "note": "[Al with 1 OCH₃] + CH₃OH → [Al with 2 OCH₃] + HF. Its own record lists a doubt.", "r²SCAN+rVV10": 0.3, "HSE06-D3(BJ)": 0.23, "rev-vdW-DF2": 0.28, "RPBE": 0.72, "ωB97M-V": 0.21}], "agreement": {"margin": 0.03, "all methods but RPBE": {"on_each_member's_sign": {"agree": 3, "disagree": 0}, "on_each_pair's_order": {"agree": 2, "disagree": 1}}, "all methods": {"on_each_member's_sign": {"agree": 1, "disagree": 2}, "on_each_pair's_order": {"agree": 1, "disagree": 2}}, "HSE06-D3(BJ) against r²SCAN+rVV10": {"on_each_member's_sign": {"agree": 3, "disagree": 0}, "on_each_pair's_order": {"agree": 3, "disagree": 0}, "mean_difference": -0.0433, "mean_absolute_difference_as_percent_of_the_mean_size": 20.5, "mean_absolute_difference_in_changes_between_members_as_percent_of_their_mean_size": 18.9}, "rev-vdW-DF2 against r²SCAN+rVV10": {"on_each_member's_sign": {"agree": 3, "disagree": 0}, "on_each_pair's_order": {"agree": 2, "disagree": 1}, "mean_difference": -0.0967, "mean_absolute_difference_as_percent_of_the_mean_size": 34.9, "mean_absolute_difference_in_changes_between_members_as_percent_of_their_mean_size": 43.4}, "ωB97M-V against r²SCAN+rVV10": {"on_each_member's_sign": {"agree": 3, "disagree": 0}, "on_each_pair's_order": {"agree": 2, "disagree": 0, "too_close_to_tell": 1}, "mean_difference": -0.107, "mean_absolute_difference_as_percent_of_the_mean_size": 38.6, "mean_absolute_difference_in_changes_between_members_as_percent_of_their_mean_size": 20.8}, "RPBE against r²SCAN+rVV10": {"on_each_member's_sign": {"agree": 1, "disagree": 2}, "on_each_pair's_order": {"agree": 1, "disagree": 2}, "mean_difference": 0.0867, "mean_absolute_difference_as_percent_of_the_mean_size": 142.2, "mean_absolute_difference_in_changes_between_members_as_percent_of_their_mean_size": 166.0}}}, {"quantity": "the energy for the atom to leave with its ligands, in eV", "methods_and_checks": ["A model of a step in thermal atomic layer etching. Materials and reagents are varied systematically, so this pair needn't be a known or workable etch. Each value is the energy of its equation's right side less the left, so a large positive one is a very unfavourable step. What isn't in square brackets is a gas. Each gas is the one written molecule, though some would condense or form dimers, as those of Al and Ga do strongly. Plane-wave PAW DFT, with no zero-point terms. Learned potentials proposed the structures, r²SCAN+rVV10 converged them, and any other method is a single point on those. RPBE has no dispersion term, so can put a state that dispersion binds, as it does a large adsorbed molecule, far too high. This sort missed our check against the temperatures at which chlorosilanes and TiCl₄ begin to etch fluoride powders, which tests only an order. Over 17 cases, the energy of an atom's whole removal from one flat face in r²SCAN+rVV10 put 28 of 38 like pairs (74%) in the measured order, where the mark was 75% and chance gives 50%. Those cases rest on seven slabs, and no other ligand or sort of surface was tested. With two or more ligands on the atom, one search alone can miss a far lower form. "], "members": [{"member": "amorphous Al₂O₃ with 7.2 F per nm²", "note": "[Al with 2 OCH₃] → [vacancy] + AlF(OCH₃)₂. With 2 OCH₃, the Al atom has moved 2.9 Å from its site. The whole face can rebuild to a lower form. Its own record lists a doubt.", "r²SCAN+rVV10": 3.85, "HSE06-D3(BJ)": 3.73, "rev-vdW-DF2": 3.42, "RPBE": 2.19, "ωB97M-V": 3.84}, {"member": "fluorinated α-Al₂O₃(0001), with 10.2 F per nm²", "note": "[Al with 2 OCH₃] → [vacancy] + AlF(OCH₃)₂. It starts from a rebuilt surface, 0.97 eV below the prepared one in r²SCAN+rVV10, in which the Al atom has moved 5.5 Å and has 3 F and 3 O as neighbours. Its own record lists a doubt.", "r²SCAN+rVV10": 5.9, "HSE06-D3(BJ)": 5.84, "rev-vdW-DF2": 5.33, "RPBE": 3.85, "ωB97M-V": 5.83}, {"member": "fluorinated α-Al₂O₃(0001), with 15.3 F per nm²", "note": "[Al with 2 OCH₃] → [vacancy] + AlF(OCH₃)₂. Its own record lists a doubt.", "r²SCAN+rVV10": 5.4, "HSE06-D3(BJ)": 5.25, "rev-vdW-DF2": 4.57, "RPBE": 2.31, "ωB97M-V": 5.34}], "agreement": {"margin": 0.03, "all methods but RPBE": {"on_each_member's_sign": {"agree": 3, "disagree": 0}, "on_each_pair's_order": {"agree": 3, "disagree": 0}}, "all methods": {"on_each_member's_sign": {"agree": 3, "disagree": 0}, "on_each_pair's_order": {"agree": 3, "disagree": 0}}, "HSE06-D3(BJ) against r²SCAN+rVV10": {"on_each_member's_sign": {"agree": 3, "disagree": 0}, "on_each_pair's_order": {"agree": 3, "disagree": 0}, "mean_difference": -0.11, "mean_absolute_difference_as_percent_of_the_mean_size": 2.2, "mean_absolute_difference_in_changes_between_members_as_percent_of_their_mean_size": 4.4}, "rev-vdW-DF2 against r²SCAN+rVV10": {"on_each_member's_sign": {"agree": 3, "disagree": 0}, "on_each_pair's_order": {"agree": 3, "disagree": 0}, "mean_difference": -0.61, "mean_absolute_difference_as_percent_of_the_mean_size": 12.1, "mean_absolute_difference_in_changes_between_members_as_percent_of_their_mean_size": 19.5}, "ωB97M-V against r²SCAN+rVV10": {"on_each_member's_sign": {"agree": 3, "disagree": 0}, "on_each_pair's_order": {"agree": 3, "disagree": 0}, "mean_difference": -0.0467, "mean_absolute_difference_as_percent_of_the_mean_size": 0.9, "mean_absolute_difference_in_changes_between_members_as_percent_of_their_mean_size": 2.9}, "RPBE against r²SCAN+rVV10": {"on_each_member's_sign": {"agree": 3, "disagree": 0}, "on_each_pair's_order": {"agree": 3, "disagree": 0}, "mean_difference": -2.27, "mean_absolute_difference_as_percent_of_the_mean_size": 44.9, "mean_absolute_difference_in_changes_between_members_as_percent_of_their_mean_size": 69.8}}}, {"quantity": "the energy of the whole removal from this site, in eV", "methods_and_checks": ["A model of a step in thermal atomic layer etching. Materials and reagents are varied systematically, so this pair needn't be a known or workable etch. Each value is the energy of its equation's right side less the left, so a large positive one is a very unfavourable step. What isn't in square brackets is a gas. Each gas is the one written molecule, though some would condense or form dimers, as those of Al and Ga do strongly. Plane-wave PAW DFT, with no zero-point terms. Learned potentials proposed the structures, r²SCAN+rVV10 converged them, and any other method is a single point on those. RPBE has no dispersion term, so can put a state that dispersion binds, as it does a large adsorbed molecule, far too high. This sort missed our check against the temperatures at which chlorosilanes and TiCl₄ begin to etch fluoride powders, which tests only an order. Over 17 cases, the energy of an atom's whole removal from one flat face in r²SCAN+rVV10 put 28 of 38 like pairs (74%) in the measured order, where the mark was 75% and chance gives 50%. Those cases rest on seven slabs, and no other ligand or sort of surface was tested. With two or more ligands on the atom, one search alone can miss a far lower form. "], "members": [{"member": "amorphous Al₂O₃ with 7.2 F per nm²", "note": "[surface] + 2 CH₃OH → [vacancy] + AlF(OCH₃)₂ + 2 HF. The whole face can rebuild to a lower form. Its own record lists a doubt.", "r²SCAN+rVV10": 4.33, "HSE06-D3(BJ)": 4.16, "rev-vdW-DF2": 3.72, "RPBE": 2.83, "ωB97M-V": 4.12}, {"member": "fluorinated α-Al₂O₃(0001), with 10.2 F per nm²", "note": "[surface] + 2 CH₃OH → [vacancy] + AlF(OCH₃)₂ + 2 HF. It starts from a rebuilt surface, 0.97 eV below the prepared one in r²SCAN+rVV10, in which the Al atom has moved 5.5 Å and has 3 F and 3 O as neighbours. Its own record lists a doubt.", "r²SCAN+rVV10": 5.46, "HSE06-D3(BJ)": 5.24, "rev-vdW-DF2": 4.85, "RPBE": 3.93, "ωB97M-V": 5.27}, {"member": "fluorinated α-Al₂O₃(0001), with 15.3 F per nm²", "note": "[surface] + 2 CH₃OH → [vacancy] + AlF(OCH₃)₂ + 2 HF. Its own record lists a doubt.", "r²SCAN+rVV10": 5.86, "HSE06-D3(BJ)": 5.55, "rev-vdW-DF2": 4.97, "RPBE": 3.52, "ωB97M-V": 5.64}], "agreement": {"margin": 0.03, "all methods but RPBE": {"on_each_member's_sign": {"agree": 3, "disagree": 0}, "on_each_pair's_order": {"agree": 3, "disagree": 0}}, "all methods": {"on_each_member's_sign": {"agree": 3, "disagree": 0}, "on_each_pair's_order": {"agree": 2, "disagree": 1}}, "HSE06-D3(BJ) against r²SCAN+rVV10": {"on_each_member's_sign": {"agree": 3, "disagree": 0}, "on_each_pair's_order": {"agree": 3, "disagree": 0}, "mean_difference": -0.233, "mean_absolute_difference_as_percent_of_the_mean_size": 4.5, "mean_absolute_difference_in_changes_between_members_as_percent_of_their_mean_size": 9.2}, "rev-vdW-DF2 against r²SCAN+rVV10": {"on_each_member's_sign": {"agree": 3, "disagree": 0}, "on_each_pair's_order": {"agree": 3, "disagree": 0}, "mean_difference": -0.703, "mean_absolute_difference_as_percent_of_the_mean_size": 13.5, "mean_absolute_difference_in_changes_between_members_as_percent_of_their_mean_size": 18.3}, "ωB97M-V against r²SCAN+rVV10": {"on_each_member's_sign": {"agree": 3, "disagree": 0}, "on_each_pair's_order": {"agree": 3, "disagree": 0}, "mean_difference": -0.207, "mean_absolute_difference_as_percent_of_the_mean_size": 4.0, "mean_absolute_difference_in_changes_between_members_as_percent_of_their_mean_size": 2.0}, "RPBE against r²SCAN+rVV10": {"on_each_member's_sign": {"agree": 3, "disagree": 0}, "on_each_pair's_order": {"agree": 2, "disagree": 1}, "mean_difference": -1.79, "mean_absolute_difference_as_percent_of_the_mean_size": 34.3, "mean_absolute_difference_in_changes_between_members_as_percent_of_their_mean_size": 54.9}}}, {"quantity": "the energy to take up the last ligand from another reagent, in eV", "methods_and_checks": ["A model of a step in thermal atomic layer etching. Materials and reagents are varied systematically, so this pair needn't be a known or workable etch. Each value is the energy of its equation's right side less the left, so a large positive one is a very unfavourable step. What isn't in square brackets is a gas. Each gas is the one written molecule, though some would condense or form dimers, as those of Al and Ga do strongly. Plane-wave PAW DFT, with no zero-point terms. Learned potentials proposed the structures, r²SCAN+rVV10 converged them, and any other method is a single point on those. RPBE has no dispersion term, so can put a state that dispersion binds, as it does a large adsorbed molecule, far too high. This sort missed our check against the temperatures at which chlorosilanes and TiCl₄ begin to etch fluoride powders, which tests only an order. Over 17 cases, the energy of an atom's whole removal from one flat face in r²SCAN+rVV10 put 28 of 38 like pairs (74%) in the measured order, where the mark was 75% and chance gives 50%. Those cases rest on seven slabs, and no other ligand or sort of surface was tested. With two or more ligands on the atom, one search alone can miss a far lower form. "], "members": [{"member": "amorphous Al₂O₃ with 7.2 F per nm²", "note": "[Al with 1 OCH₃] + Si(CH₃)₃(OCH₃) → [Al with 2 OCH₃] + SiF(CH₃)₃. With 2 OCH₃, the Al atom has moved 2.9 Å from its site. The whole face can rebuild to a lower form. Its own record lists a doubt.", "r²SCAN+rVV10": -0.15, "HSE06-D3(BJ)": -0.09, "rev-vdW-DF2": -0.36, "RPBE": -0.68, "ωB97M-V": -0.28}, {"member": "fluorinated α-Al₂O₃(0001), with 10.2 F per nm²", "note": "[Al with 1 OCH₃] + Si(CH₃)₃(OCH₃) → [Al with 2 OCH₃] + SiF(CH₃)₃. It starts from a rebuilt surface, 0.97 eV below the prepared one in r²SCAN+rVV10, in which the Al atom has moved 5.5 Å and has 3 F and 3 O as neighbours. Its own record lists a doubt.", "r²SCAN+rVV10": -0.68, "HSE06-D3(BJ)": -0.72, "rev-vdW-DF2": -0.65, "RPBE": -0.44, "ωB97M-V": -0.71}, {"member": "fluorinated α-Al₂O₃(0001), with 15.3 F per nm²", "note": "[Al with 1 OCH₃] + Si(CH₃)₃(OCH₃) → [Al with 2 OCH₃] + SiF(CH₃)₃. Its own record lists a doubt.", "r²SCAN+rVV10": -0.24, "HSE06-D3(BJ)": -0.28, "rev-vdW-DF2": -0.23, "RPBE": 0.11, "ωB97M-V": -0.3}], "agreement": {"margin": 0.03, "all methods but RPBE": {"on_each_member's_sign": {"agree": 3, "disagree": 0}, "on_each_pair's_order": {"agree": 2, "disagree": 1}}, "all methods": {"on_each_member's_sign": {"agree": 2, "disagree": 1}, "on_each_pair's_order": {"agree": 1, "disagree": 2}}, "HSE06-D3(BJ) against r²SCAN+rVV10": {"on_each_member's_sign": {"agree": 3, "disagree": 0}, "on_each_pair's_order": {"agree": 3, "disagree": 0}, "mean_difference": -0.00667, "mean_absolute_difference_as_percent_of_the_mean_size": 13.1, "mean_absolute_difference_in_changes_between_members_as_percent_of_their_mean_size": 18.9}, "rev-vdW-DF2 against r²SCAN+rVV10": {"on_each_member's_sign": {"agree": 3, "disagree": 0}, "on_each_pair's_order": {"agree": 2, "disagree": 1}, "mean_difference": -0.0567, "mean_absolute_difference_as_percent_of_the_mean_size": 23.4, "mean_absolute_difference_in_changes_between_members_as_percent_of_their_mean_size": 45.3}, "ωB97M-V against r²SCAN+rVV10": {"on_each_member's_sign": {"agree": 3, "disagree": 0}, "on_each_pair's_order": {"agree": 2, "disagree": 0, "too_close_to_tell": 1}, "mean_difference": -0.0733, "mean_absolute_difference_as_percent_of_the_mean_size": 20.6, "mean_absolute_difference_in_changes_between_members_as_percent_of_their_mean_size": 18.9}, "RPBE against r²SCAN+rVV10": {"on_each_member's_sign": {"agree": 2, "disagree": 1}, "on_each_pair's_order": {"agree": 1, "disagree": 2}, "mean_difference": 0.02, "mean_absolute_difference_as_percent_of_the_mean_size": 104.7, "mean_absolute_difference_in_changes_between_members_as_percent_of_their_mean_size": 166.0}}}, {"quantity": "the energy of the whole removal from this site by that reagent, in eV", "methods_and_checks": ["A model of a step in thermal atomic layer etching. Materials and reagents are varied systematically, so this pair needn't be a known or workable etch. Each value is the energy of its equation's right side less the left, so a large positive one is a very unfavourable step. What isn't in square brackets is a gas. Each gas is the one written molecule, though some would condense or form dimers, as those of Al and Ga do strongly. Plane-wave PAW DFT, with no zero-point terms. Learned potentials proposed the structures, r²SCAN+rVV10 converged them, and any other method is a single point on those. RPBE has no dispersion term, so can put a state that dispersion binds, as it does a large adsorbed molecule, far too high. This sort missed our check against the temperatures at which chlorosilanes and TiCl₄ begin to etch fluoride powders, which tests only an order. Over 17 cases, the energy of an atom's whole removal from one flat face in r²SCAN+rVV10 put 28 of 38 like pairs (74%) in the measured order, where the mark was 75% and chance gives 50%. Those cases rest on seven slabs, and no other ligand or sort of surface was tested. With two or more ligands on the atom, one search alone can miss a far lower form. "], "members": [{"member": "amorphous Al₂O₃ with 7.2 F per nm²", "note": "[surface] + 2 Si(CH₃)₃(OCH₃) → [vacancy] + AlF(OCH₃)₂ + 2 SiF(CH₃)₃. The whole face can rebuild to a lower form. Its own record lists a doubt.", "r²SCAN+rVV10": 3.24, "HSE06-D3(BJ)": 3.15, "rev-vdW-DF2": 2.71, "RPBE": 1.59, "ωB97M-V": 3.09}, {"member": "fluorinated α-Al₂O₃(0001), with 10.2 F per nm²", "note": "[surface] + 2 Si(CH₃)₃(OCH₃) → [vacancy] + AlF(OCH₃)₂ + 2 SiF(CH₃)₃. It starts from a rebuilt surface, 0.97 eV below the prepared one in r²SCAN+rVV10, in which the Al atom has moved 5.5 Å and has 3 F and 3 O as neighbours. Its own record lists a doubt.", "r²SCAN+rVV10": 4.37, "HSE06-D3(BJ)": 4.22, "rev-vdW-DF2": 3.84, "RPBE": 2.7, "ωB97M-V": 4.24}, {"member": "fluorinated α-Al₂O₃(0001), with 15.3 F per nm²", "note": "[surface] + 2 Si(CH₃)₃(OCH₃) → [vacancy] + AlF(OCH₃)₂ + 2 SiF(CH₃)₃. Its own record lists a doubt.", "r²SCAN+rVV10": 4.77, "HSE06-D3(BJ)": 4.54, "rev-vdW-DF2": 3.96, "RPBE": 2.29, "ωB97M-V": 4.6}], "agreement": {"margin": 0.03, "all methods but RPBE": {"on_each_member's_sign": {"agree": 3, "disagree": 0}, "on_each_pair's_order": {"agree": 3, "disagree": 0}}, "all methods": {"on_each_member's_sign": {"agree": 3, "disagree": 0}, "on_each_pair's_order": {"agree": 2, "disagree": 1}}, "HSE06-D3(BJ) against r²SCAN+rVV10": {"on_each_member's_sign": {"agree": 3, "disagree": 0}, "on_each_pair's_order": {"agree": 3, "disagree": 0}, "mean_difference": -0.157, "mean_absolute_difference_as_percent_of_the_mean_size": 3.8, "mean_absolute_difference_in_changes_between_members_as_percent_of_their_mean_size": 9.2}, "rev-vdW-DF2 against r²SCAN+rVV10": {"on_each_member's_sign": {"agree": 3, "disagree": 0}, "on_each_pair's_order": {"agree": 3, "disagree": 0}, "mean_difference": -0.623, "mean_absolute_difference_as_percent_of_the_mean_size": 15.1, "mean_absolute_difference_in_changes_between_members_as_percent_of_their_mean_size": 18.3}, "ωB97M-V against r²SCAN+rVV10": {"on_each_member's_sign": {"agree": 3, "disagree": 0}, "on_each_pair's_order": {"agree": 3, "disagree": 0}, "mean_difference": -0.15, "mean_absolute_difference_as_percent_of_the_mean_size": 3.6, "mean_absolute_difference_in_changes_between_members_as_percent_of_their_mean_size": 2.6}, "RPBE against r²SCAN+rVV10": {"on_each_member's_sign": {"agree": 3, "disagree": 0}, "on_each_pair's_order": {"agree": 2, "disagree": 1}, "mean_difference": -1.93, "mean_absolute_difference_as_percent_of_the_mean_size": 46.8, "mean_absolute_difference_in_changes_between_members_as_percent_of_their_mean_size": 54.2}}}]}